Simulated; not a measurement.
{"formula": "Li8Mn4O11", "space_group": "P1", "property": "effective masses", "method": {"name": "r²SCAN+U without spin–orbit coupling or phonons, as the bare bands' conductivity masses, averaged over each edge's carriers at 300 K", "program": "The DFT code and BoltzTraP2 26.3.1"}, "notes": ["A carrier's mass is the harmonic mean over directions.", "The distance to the next band is the least at one k-point, among the states within 0.1 eV of the edge.", "The moments are held in their order, which a real crystal may have lost at 300 K. Another order, even of nearly the same energy, can halve or double a heavy mass.", "Values are capped at 50 mₑ. A heavier mass is only rough, and the interpolation's noise can make it far too light.", "The calculated cell is nearly 4 copies of a smaller one. That folds the bands, so the next band can be the same one, brought from another wavevector.", "These masses can depend strongly on the U, and with the same U two codes differed by a quarter in one of our tests. Real carriers in such a crystal may hop as small polarons, which are left out.", "The remaining notes are on the crystal's structure and ground state.", "In our tests on oxides, the gap in r²SCAN with a U missed measured ones by 0.5 eV on average, and was about as often too wide as too narrow.", "r²SCAN+U can choose the wrong magnetic order, or give one to a crystal that really has none."], "caution": "Some of these results are doubtful; see the notes after them.", "structure": {"cell": {"a": 4.948, "b": 5.027, "c": 8.575, "alpha": 73.48, "beta": 84.38, "gamma": 80.36}, "sites": [["Li", "1a", 0, 0, 0], ["Li", "1a", 0.0043, 0.7239, 0.3165], ["Li", "1a", 0.2631, 0.4739, 0.08], ["Li", "1a", 0.4922, 0.8927, 0.143], ["Li", "1a", 0.5028, 0.5492, 0.4845], ["Li", "1a", 0.5487, 0.1967, 0.8071], ["Li", "1a", 0.7574, 0.971, 0.5628], ["Li", "1a", 0.9869, 0.4112, 0.6165], ["Mn", "1a", 0.2561, 0.8168, 0.7297], ["Mn", "1a", 0.2609, 0.1393, 0.3986], ["Mn", "1a", 0.7445, 0.6309, 0.8997], ["Mn", "1a", 0.7597, 0.2988, 0.2299], ["O", "1a", 0.118, 0.101, 0.2027], ["O", "1a", 0.1495, 0.788, 0.5249], ["O", "1a", 0.3649, 0.8496, 0.9271], ["O", "1a", 0.3616, 0.1874, 0.5923], ["O", "1a", 0.4021, 0.4759, 0.2782], ["O", "1a", 0.6174, 0.9637, 0.3478], ["O", "1a", 0.6158, 0.5869, 0.7071], ["O", "1a", 0.6552, 0.2716, 0.0266], ["O", "1a", 0.8685, 0.6427, 0.1016], ["O", "1a", 0.8909, 0.9637, 0.7819], ["O", "1a", 0.8995, 0.3398, 0.4203]], "relaxed_in": "r²SCAN+U (U = 1.7 eV on Mn)", "starting_structure": "a calculated one from the Open Quantum Materials Database"}, "values": {"electron_mass_mₑ": 38, "electron_masses_by_direction_mₑ": {"at 19° from the normal to the bc plane": 21, "at 18° from c": 44, "normal to the ac plane": "over 50"}, "electron_density_of_states_mass_mₑ": 16, "effective_density_of_conduction_states_at_300_K_per_cm3": 1.7e+21, "distance_to_the_next_conduction_band_of_its_spin_eV": 0.01, "hole_mass_mₑ": 16, "hole_masses_by_direction_mₑ": {"along a": 6.5, "at 3° from the normal to the ab plane": 40, "at 9° from b": "over 50"}, "hole_density_of_states_mass_mₑ": 11, "effective_density_of_valence_states_at_300_K_per_cm3": 9.7e+20, "distance_to_the_next_valence_band_of_its_spin_eV": 0.07}, "ground_state": {"method": "r²SCAN+U", "program": "dft", "energy_above_hull_meV_per_atom": 13, "magnetic_order": "antiferromagnetic"}, "notes_on_the_results": {"notes": ["Electrons: 21.1 mₑ at 19° from the normal to the bc plane, 44.1 at 18° from c and 110 normal to the ac plane, with a harmonic mean of 37.8. Their density-of-states mass, with all bands and valleys, is 16.4 mₑ. At the edge's own wavevector, the next band of its spin lies 0.13 eV higher. Among the states within 0.1 eV of the edge, that vertical distance falls to about 0.01 eV.", "Holes: 6.51 mₑ along a, 39.5 at 3° from the normal to the ab plane and 68 at 9° from b, with a harmonic mean of 15.5. Their density-of-states mass, with all bands and valleys, is 11.4 mₑ. At the edge's own wavevector, the next band of its spin lies 0.11 eV lower. Among the states within 0.1 eV of the edge, that vertical distance falls to about 0.07 eV."], "on_the_method": {"known_error": "We have no test on magnets or on bands as narrow as its electrons' and holes', whose masses depend strongly on the functional and the U, and whose real carriers often hop as small polarons."}}, "run_times": {"this_property": ["r²SCAN+U single point with band energies, 6 runs (46 atoms, 112 k-points, spin-polarised): from 2.2 min (bands at 7 k-points) to 11 min (bands at 320 k-points) on 16 vCPUs (Intel Xeon), summing to 38 min.", "BoltzTraP2, band interpolation and Boltzmann transport (46 atoms, 16 bands, 267 irreducible k-points): 9 s on 4 vCPUs (AMD EPYC).", "Together these used 10 vCPU-hours."]}}